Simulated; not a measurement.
{"formula": "Mg3Rh2In", "space_group": "Cmmm", "property": "electric field gradients and quadrupole couplings", "method": {"name": "r²SCAN", "program": "dft", "known_error": "In our tests on 74 crystals, 83 quadrupole couplings of various elements lay typically 10% from the measured ones, and within 25% four times in five, though small ones can be far off."}, "notes": ["The gradients are for atoms at rest. Vzz is the tensor's principal value of largest size. A coupling is the size of eQVzz/h, for the isotope's tabulated quadrupole moment Q (Stone, IAEA, INDC(NDS)-0833, 2021). A site's number counts its element's sites in the structure's order.", "Spin–orbit coupling is left out, which can move the gradients at and beside In. In our tests it moved some heavy elements' by next to nothing, and Bi's in Bi₂Se₃ by over half."], "caution": "Some of these results are doubtful; see the notes after them.", "structure": {"cell": {"a": 4.535, "b": 13.76, "c": 3.262}, "sites": [["Mg", "2a", 0, 0, 0], ["Mg", "4j", 0, 0.1844, 0.5], ["Rh", "4i", 0, 0.3439, 0], ["In", "2c", 0.5, 0, 0.5]], "relaxed_in": "r²SCAN", "starting_structure": "a calculated one from the Alexandria database"}, "values": {"sites": {"Mg1": {"Vzz_1e21_V_per_m2": 0.63, "asymmetry": 0.93, "isotope": "25Mg", "quadrupole_coupling_size_MHz": 3.03, "highest_NQR_line_MHz": 0.811}, "Mg2": {"Vzz_1e21_V_per_m2": 0.55, "asymmetry": 0.99, "isotope": "25Mg", "quadrupole_coupling_size_MHz": 2.65, "highest_NQR_line_MHz": 0.701}, "Rh": {"Vzz_1e21_V_per_m2": -1.64, "asymmetry": 0.81}, "In": {"Vzz_1e21_V_per_m2": -13.5, "asymmetry": 0.5, "Vzz_axis": "along b", "isotope": "115In", "quadrupole_coupling_size_MHz": 252, "highest_NQR_line_MHz": 41.2}}}, "ground_state": {"method": "r²SCAN", "program": "dft", "energy_above_hull_meV_per_atom": 86, "magnetic_order": "none"}, "notes_on_the_results": {"notes": ["By Löwdin's projections, In's p orbital along the axis of Vzz holds 1.11 electrons, and the two across it 0.97 each on average. These counts move charge from anions to cations, so they compare only between sites with like neighbours, and to about 0.03 electron. In our tests an imbalance of under 0.2 electron followed the gradient poorly.", "At Mg1, Mg2 and Rh, a coarser mesh of k-points may change the gradient by up to a quarter, or by 0.04 × 10²¹ V/m² where it is small.", "Where the asymmetry is near 1, Vzz's sign and axis say little."]}, "run_times": {"this_property": ["r²SCAN single point with electric field gradients (6 atoms, 3,900 k-points): 16 s on 16 vCPUs (Intel Xeon).", "r²SCAN single point with electric field gradients (6 atoms, 1,800 k-points): 20 s on 4 vCPUs (AMD EPYC).", "r²SCAN single point (6 atoms, 864 k-points): 13 s on 4 vCPUs (AMD EPYC).", "Together these used 6.5 vCPU-minutes."]}}